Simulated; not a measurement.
{"formula": "Li4AlRhO6", "space_group": "C2", "property": "electric field gradients and quadrupole couplings", "method": {"name": "r²SCAN", "program": "dft", "known_error": "In our tests on 74 crystals, none a known magnet or with a U, 83 quadrupole couplings lay typically 10% from the measured ones, but small ones can be far off, and in four salts with nearly degenerate d orbitals Fe's Mössbauer splittings were mostly 1.6 to 3 times too large."}, "notes": ["The gradients are for atoms at rest. Vzz is the tensor's principal value of largest size. A coupling is the size of eQVzz/h, for the isotope's tabulated quadrupole moment Q (Stone, IAEA, INDC(NDS)-0833, 2021). A site's number counts its element's sites in the structure's order.", "The gradients are those of the magnetic state, whose order, uneven filling of the orbitals or slight distortion can give a site a gradient or an asymmetry that the structure's symmetry forbids. Where it makes a site's atoms differ, the largest is given. An NQR line leaves out the hyperfine field of that order, which would split it.", "The remaining notes are on the crystal's structure and ground state.", "Without a U, r²SCAN can turn an insulating oxide or halide with moments into a metal.", "r²SCAN can give a metal moments that are too large, or that the real one lacks, and can choose the wrong order."], "caution": "Some of these results are doubtful; see the notes after them.", "structure": {"cell": {"a": 4.988, "b": 8.622, "c": 5.026, "beta": 109.63}, "sites": [["Li", "2a", 0, 0, 0], ["Li", "2a", 0, 0.3196, 0], ["Li", "2a", 0, 0.6646, 0], ["Li", "2b", 0, 0.1612, 0.5], ["Al", "2b", 0, 0.4942, 0.5], ["Rh", "2b", 0, 0.8285, 0.5], ["O", "4c", 0.2214, 0.6566, 0.7286], ["O", "4c", 0.24, 0.4852, 0.2745], ["O", "4c", 0.2475, 0.3405, 0.7266]], "relaxed_in": "r²SCAN", "starting_structure": "a calculated one from the Open Quantum Materials Database"}, "values": {"sites": {"Li1": {"Vzz_1e21_V_per_m2": 0.06, "asymmetry": 0.17, "isotope": "7Li", "quadrupole_coupling_size_MHz": 0.06, "highest_NQR_line_MHz": 0.03}, "Li2": {"Vzz_1e21_V_per_m2": 0.07, "asymmetry": 0.57, "isotope": "7Li", "quadrupole_coupling_size_MHz": 0.067, "highest_NQR_line_MHz": 0.035}, "Li3": {"Vzz_1e21_V_per_m2": -0.11, "asymmetry": 0.27, "isotope": "7Li", "quadrupole_coupling_size_MHz": 0.102, "highest_NQR_line_MHz": 0.052}, "Li4": {"Vzz_1e21_V_per_m2": -0.01}, "Al": {"Vzz_1e21_V_per_m2": 0.12, "asymmetry": 0.29, "Vzz_axis": "at 54° to its shortest bond (to O)", "isotope": "27Al", "quadrupole_coupling_size_MHz": 0.441, "highest_NQR_line_MHz": 0.13}, "Rh": {"Vzz_1e21_V_per_m2": -9.08, "asymmetry": 0.17}, "O1": {"Vzz_1e21_V_per_m2": 7.39, "asymmetry": 0.19, "isotope": "17O", "quadrupole_coupling_size_MHz": 4.57, "highest_NQR_line_MHz": 1.36}, "O2": {"Vzz_1e21_V_per_m2": 7.69, "asymmetry": 0.12, "isotope": "17O", "quadrupole_coupling_size_MHz": 4.76, "highest_NQR_line_MHz": 1.42}, "O3": {"Vzz_1e21_V_per_m2": 7.55, "asymmetry": 0.12, "isotope": "17O", "quadrupole_coupling_size_MHz": 4.67, "highest_NQR_line_MHz": 1.4}}}, "ground_state": {"method": "r²SCAN", "program": "dft", "energy_above_hull_meV_per_atom": 11, "magnetic_order": "ferromagnetic"}, "notes_on_the_results": {"notes": ["By Löwdin's projections, Al's p orbital along the axis of Vzz holds 0.45 electrons, and the two across it 0.46 each on average. These counts move charge from anions to cations, so they compare only between sites with like neighbours, and to about 0.03 electron. In our tests an imbalance of under 0.2 electron followed the gradient poorly.", "At Li1, Li2, Li3, Li4, Rh, O1, O2 and O3, a coarser mesh of k-points may change the gradient by up to a quarter, or by 0.04 × 10²¹ V/m² where it is small.", "At Li4 the asymmetry comes out as 0.39, and 7Li's coupling and highest NQR line as 0.014 and 0.007 MHz. Only Vzz is given as a value, and it shows only that the gradient is near zero, since in a metal so small a one may be mostly the k-mesh's noise.", "The remaining notes are on the crystal's structure and ground state.", "The ground state leaves out spin–orbit coupling, which is strong on Rh, and can change or remove the moments, and with them the order and any gap."]}, "run_times": {"this_property": ["r²SCAN single point with electric field gradients, 2 runs (12 atoms, spin-polarised): 62 s (864 k-points) and 2.8 min (2,028 k-points) on 16 vCPUs (Intel Xeon).", "r²SCAN single point (12 atoms, 1,152 k-points, spin-polarised): 2.0 min on 16 vCPUs (Intel Xeon).", "Together these used 94 vCPU-minutes."]}}